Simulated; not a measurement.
{"formula": "PdPt7Cu4", "space_group": "P-3m1", "property": "plasma frequency and Fermi velocity", "method": {"name": "r²SCAN", "program": "The DFT code and BoltzTraP2 26.3.1", "known_error": "In our tests on 28 metals, its plasma frequencies missed the measured ones by 13% in the median and were mostly too high, most of all in the magnets Fe and FeSn, at 1.7 and 2.6 times the measured."}, "notes": ["BoltzTraP2 interpolated the bands from 2754 irreducible k-points. The sums over the Fermi surface are at 300 K, without spin–orbit coupling. The plasma frequency is Drude's, unscreened. All electrons are taken to have one mean free path λ, which isn't calculated. Correlations that make electrons heavier are left out.", "These are the figures of the magnetic order that is given, and can change much with that order."], "caution": "The crystal's structure or ground state is in some doubt; see the notes after the results.", "values": {"plasma_frequency_eV": 6.89, "rms_fermi_velocity_1e5_m_per_s": 5.24, "resistivity_times_mean_free_path_1e-16_ohm_m2": 6.66, "lowest_plasma_frequency_eV": 4.71, "highest_plasma_frequency_eV": 7.75, "resistivity_times_mean_free_path_along_best_axis_1e-16_ohm_m2": 5.32, "resistivity_times_mean_free_path_along_worst_axis_1e-16_ohm_m2": 13.5, "spin_polarisation_of_current_percent": 0}, "structure": {"cell": {"a": 2.725, "c": 26.423}, "sites": [["Pd", "1a", 0, 0, 0], ["Pt", "1b", 0, 0, 0.5], ["Pt", "2c", 0, 0, 0.2482], ["Pt", "2d", "1/3", "2/3", 0.0888], ["Pt", "2d", "1/3", "2/3", 0.34], ["Cu", "2d", "1/3", "2/3", 0.5804], ["Cu", "2d", "1/3", "2/3", 0.8315]], "relaxed_in": "r²SCAN", "starting_structure": "a calculated one from the Alexandria database"}, "ground_state": {"method": "r²SCAN", "program": "dft", "energy_above_hull_meV_per_atom": 19, "magnetic_order": "ferromagnetic", "kind_of_order_is_decided_in_this_method": false}, "notes_on_the_results": {"notes": ["The plasma frequency is 7.75 eV in the ab plane and 4.71 along c, with a root mean square of 6.89.", "The resistivity times λ is 5.32 × 10⁻¹⁶ Ω m² in the ab plane and 13.5 along c, with a harmonic mean of 6.66.", "The mean plasma frequency is 4.86 eV for the majority spin and 4.88 eV for the minority spin, which add in squares. In these sums the two spins have 0.44 and 0.50 states per eV and atom, with root-mean-square velocities of 5.42 and 5.07 × 10⁵ m/s. With one relaxation time, the current's spin polarisation is 0%.", "The remaining notes are on the crystal's structure and ground state.", "The magnetic order is undecided, since the lowest states are too close to rank with confidence. DFT often gives a metal weak moments that the real one lacks, so this one's may not be real."]}, "run_times": {"this_property": ["r²SCAN single point with band energies, 24 runs (12 atoms, 648 k-points, spin-polarised): from 21 s (bands at 122 k-points) to 64 s (bands at 306 k-points) on 16 vCPUs, summing to 16 min.", "BoltzTraP2, band interpolation and Boltzmann transport, 5 runs (12 atoms, 46 bands): from 23 s (61 irreducible k-points) to 2.2 min (2,754 irreducible k-points) on 4 vCPUs (AMD EPYC), summing to 4.4 min.", "Together these used 4.5 vCPU-hours."]}}